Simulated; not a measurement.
{"material": "A free film of polar orthorhombic (Pca2₁) Hf0.5Zr0.5O2 with (001) faces, 2 layers of cations thick, at its crystal's own lattice, bare", "series": ["A free film of polar orthorhombic (Pca2₁) Hf0.5Zr0.5O2 with (001) faces, at its crystal's own lattice, bare. What changes is the thickness.", "A free film of a compound in the phase polar orthorhombic (Pca2₁) with (001) faces, 2 layers of cations thick, at its crystal's own lattice, bare. What changes is the compound.", "A free film of Hf0.5Zr0.5O2 with faces that come from the fluorite cube's {100}, 2 layers of cations thick, at its crystal's own lattice, bare. What changes is the phase and its face.", "A free film of polar orthorhombic (Pca2₁) Hf0.5Zr0.5O2 with (001) faces, 2 layers of cations thick, bare. What changes is the strain.", "A free film of polar orthorhombic (Pca2₁) Hf0.5Zr0.5O2 with (001) faces, 2 layers of cations thick, at its crystal's own lattice. What changes is what cancels the polarisation's bound charge.", "A free film of polar orthorhombic (Pca2₁) Hf0.5Zr0.5O2 with (001) faces, 2 layers of cations thick, at its crystal's own lattice, with both faces ended alike. What changes is the ending."], "method": "Plane-wave PAW DFT in VASP 6.6.1, with static nuclei and a 600 eV cutoff, on a neutral periodic film of Zr2Hf2O8 with 14 Å of vacuum and a dipole correction. It was cut from the crystal's r²SCAN+rVV10 structure (indexed on a cell of 5.249, 5.038 and 5.061 Å at 90.0°, 90.0° and 90.0°), with a face of 5.038 × 5.249 Å at 90.0°. Hf and Zr fill alternate planes, which cross the film. Energies are on a 2×2 k-mesh that is shifted off Γ. Levels are on a 2×2 one with Γ, which can miss a band's edge, and so are HSE06's energies, as differences from r²SCAN+rVV10's. One-shot HSE06 is HSE06's energy and levels on r²SCAN+rVV10's orbitals, without self-consistency. There is no vibrational energy, substrate or electrode. The learned potential PET-MAD, with an electrostatic term of ours, relaxed 324 arrangements of a face on 1 cut between the layers of cations, with the inside held, and then 18 whole films. It also relaxed 2 starts made from the forms that like films take at another thickness or strain, in a smaller cell or in a like compound, or from its own with Hf and Zr exchanged. With steps from PET-MAD, r²SCAN+rVV10 relaxed 5 structures, and this is the lowest. The others ended +1.18, +1.18, +1.18 and +1.18 eV from it. One that only DFT keeps may have little or no barrier against leaving its phase. No larger cell was searched, and no other phase unless this film or a like one fell into it. Every atom was free, with no symmetry. The other functionals' values are single points on that structure and on its crystal's. By our own marks, a film keeps its phase if at most a twentieth of its middle layers' bonds break, as few are new, and as vectors they lie within 0.35 Å of the crystal's on average. A bond that moves by over 1.2 Å counts as broken.", "known_errors": ["r²SCAN+rVV10's bare surface energies, as means over Wulff shapes, against 17 measured on oxides, nearly all by calorimetry on powders: 28% off on average (our mark is 25%), and 7 are too large in size; the changes between them are 79% off (mark 50%), and 37 of 49 go the right way. This missed our marks. The measurements disagree too: monoclinic ZrO2 has 3.45 J/m² by its heat of solution (Radha et al., 2009), and 1.93 by that of adsorbing water (Drazin and Castro, 2015).", "r²SCAN+rVV10's shifts of the outer atoms, against 18 from diffraction on TiO2, Al2O3, MgO and ZnO: 64% off on average (our mark is 40%), and 12 are too large in size; 16 of 18 have the right sign. This missed our marks.", "The crystals' ionisation energies in HSE06, one-shot or self-consistent, against 9 from photoemission on oxides and GaN: 7% off on average (our mark is 10%), and 3 are too large in size; the changes between them are 71% off (mark 50%), and 24 of 27 go the right way. This missed our marks.", "A search with twice the effort, from another seed, found a lower form, by over 0.02 J/m², in 0 of 40 bare films that keep their phase. The largest gain was 0.00 J/m², or 0% of their mean surface energy.", "The records give the forms so found, but a film with no such start may have missed as much.", "In PBEsol, Quantum ESPRESSO's energies for each area differ from VASP's by 1.1% on average, in 82 of our bare films.", "On average over the 306 of our bare Hf0.5Zr0.5O2 films that had both, one-shot HSE06 differs from self-consistent HSE06 by 0.2% in the energy for each area, +0.05 eV (+0.6%) in the ionisation energy and +0.13 eV (+2.4%) in the gap."], "doubts": ["Some of these results are doubtful; see the notes after them."], "thickness_at_the_crystal's_density_nm": 0.51, "r²SCAN+rVV10_phase": "Of the 14 bonds that its middle has as cut, it has broken 6, and it has made 2 new. As vectors they lie 0.99 Å from the crystal's. The coordination there is 4.7. So it has left its phase, as it was cut.", "energies": {"about": "The film's energy over that of its crystal, for the area of its two faces, so it's their mean.", "excess_energy_J_per_m2": {"r²SCAN+rVV10": 1.632, "r²SCAN": 1.38, "PBEsol": 1.321, "LDA": 1.603, "one-shot HSE06": 1.209, "HSE06": 1.207, "spread_as_percent_of_the_main_value": 26}, "the_compound's_usual_phase": "monoclinic (P2₁/c)", "the_film's_energy_over_that_phase's_crystal_meV_per_cation": {"r²SCAN+rVV10": 1386.5, "r²SCAN": 1194.1, "PBEsol": 1146.3, "LDA": 1366.8, "one-shot HSE06": 1064.6, "HSE06": 1063.0}, "its_own_crystal's_part_of_that_meV_per_cation": {"r²SCAN+rVV10": 39.3, "r²SCAN": 55.3, "PBEsol": 55.8, "LDA": 43.9, "one-shot HSE06": 66.7, "HSE06": 67.1}}, "r²SCAN+rVV10_stress": {"about": "The film's stress beyond its crystal's, as the mean of its two faces. It's positive where a face would shrink, and x is along the cell's first axis.", "excess_stress_N_per_m": {"xx": 0.66, "yy": 1.47, "xy": -4.82}}, "r²SCAN+rVV10_polarisation": {"the_crystal's_bound_charge_by_formal_charges": "0.91 e on each face of the cell (55 μC/cm²), positive on the bottom"}, "levels_eV": {"the_top's_vacuum_over_the_bottom's": {"r²SCAN+rVV10": 0.0, "r²SCAN": 0.0, "PBEsol": 0.0, "LDA": 0.0, "HSE06": 0.0}, "about_the_edges": "Against the vacuum beside each face. The film's own edges are its last filled and first empty levels, wherever in the film they lie.", "the_film's_own_edges": {"r²SCAN+rVV10": {"top": {"ionisation_energy": 7.51, "electron_affinity": 2.92}, "bottom": {"ionisation_energy": 7.51, "electron_affinity": 2.92}, "gap": 4.59}, "one-shot HSE06": {"top": {"ionisation_energy": 8.28, "electron_affinity": 2.46}, "bottom": {"ionisation_energy": 8.28, "electron_affinity": 2.47}, "gap": 5.82}, "HSE06": {"top": {"ionisation_energy": 8.23, "electron_affinity": 2.52}, "bottom": {"ionisation_energy": 8.23, "electron_affinity": 2.53}, "gap": 5.71}}}, "r²SCAN+rVV10_structure": {"about": "Coordinations are Hoppe's effective ones, with their weighted bond lengths. An anion's charge is Bader's, with its hydrogens'. A face's anions are those down to 1.2 Å under its outer layer of cations.", "space_group_within_0.05_A": "P-1", "its_cut_leaves_two_like_faces": false, "the_crystal": {"coordination": 6.8, "bond_A": 2.139, "bader_charge_e": 2.67, "anions": ["4 O on 3 cations at 2.11 Å, -1.33 e", "4 O on 4 cations at 2.18 Å, -1.34 e"]}, "layers_of_cations_from_the_top": {"coordination": [4.7, 4.7], "bond_A": [2.031, 2.031], "bader_charge_e": [2.59, 2.59]}, "spacings_between_them_A": [2.761], "their_changes_from_the_crystal's_percent": [9.1], "each_face's_anions_and_any_foreign_ones_inside": {"top": ["2 O on 2 cations at 2.01 Å, -1.28 e", "2 O on 3 cations at 2.08 Å, -1.31 e"], "bottom": ["2 O on 2 cations at 2.01 Å, -1.28 e", "2 O on 3 cations at 2.08 Å, -1.31 e"]}, "cell_A": [[5.038, 0.0, 0.0], [-0.002, 5.249, 0.0], [0.0, 0.0, 18.5]], "fractional_positions": {"O": "0.9939 0.6991 0.6211; 0.5025 0.1967 0.6209; 0.9738 0.2276 0.5305; 0.4671 0.7311 0.5304; 0.4120 0.3025 0.4695; 0.9056 0.8058 0.4694; 0.3767 0.8371 0.3790; 0.8852 0.3345 0.3789", "Zr": "0.2580 0.4446 0.5758; 0.6209 0.5892 0.4241", "Hf": "0.7564 0.9432 0.5733; 0.1228 0.0903 0.4266"}}, "notes_on_the_results": {"doubts": ["This film has left the phase that it was cut from, so its values are those of what it became, and its energy for each area isn't that phase's surface energy. "]}, "run_times": ["a crystal's r²SCAN+rVV10 relaxation in VASP, with steps from PET-MAD, 6 runs (12 to 24 atoms): 219 to 776 s each on 16 vCPUs (AMD EPYC, Intel Xeon).", "a search of the faces with the learned potential PET-MAD, 2 runs (12 atoms): 113 to 213 s each on 16 vCPUs (AMD EPYC, Intel Xeon).", "a film's r²SCAN+rVV10 relaxation in VASP, with steps from PET-MAD, 5 runs (12 atoms): 178 to 1,176 s each on 8 vCPUs (AMD EPYC, Intel Xeon).", "relaxations with the learned potential PET-MAD (12 atoms): 26 s on 8 vCPUs (AMD EPYC).", "a film's single points in VASP, in r²SCAN+rVV10, r²SCAN, PBEsol and the LDA, with Bader's charges by critic2 (12 atoms): 200 s on 8 vCPUs (AMD EPYC).", "a film's one-shot HSE06 single point in VASP, after one in r²SCAN+rVV10 (12 atoms): 110 s on 16 vCPUs (Intel Xeon).", "a film's HSE06 single point in VASP, after one in r²SCAN+rVV10 (12 atoms): 282 s on 16 vCPUs (AMD EPYC).", "a crystal's single points in VASP, in r²SCAN+rVV10, r²SCAN, PBEsol and the LDA, with Bader's charges by critic2 (12 atoms): 192 s on 8 vCPUs (AMD EPYC).", "a crystal's one-shot HSE06 single point in VASP, after one in r²SCAN+rVV10, 3 runs (12 atoms): 125 to 210 s each on 8 vCPUs (AMD EPYC).", "a crystal's HSE06 single point in VASP, after one in r²SCAN+rVV10 (12 atoms): 576 s on 16 vCPUs (Intel Xeon).", "a crystal's single points in VASP, in r²SCAN+rVV10, r²SCAN, PBEsol and the LDA, with Bader's charges by critic2, 2 runs (12 atoms): 215 to 322 s each on 16 vCPUs (AMD EPYC).", "a crystal's HSE06 single point in VASP, after one in r²SCAN+rVV10, 2 runs (12 atoms): 929 to 1,308 s each on 32 vCPUs (AMD EPYC)."]}